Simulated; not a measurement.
{"formula": "C12H16Cl4CuN2", "space_group": "C2/c", "property": "refractive index and optical absorption", "method": {"name": "r²SCAN+rVV10 by independent particles, moved to HSE06's gap, without excitons, local fields, phonons or spin–orbit coupling", "program": "dft", "known_error": "We have no test on magnets, and in our tests on 54 other crystals with direct gaps over 1.2 eV, it missed the refractive index measured below the gap by 3% on average."}, "notes": ["The onsets share the error of HSE06's gap. In our tests on 44 magnetic insulators of 3d metals, HSE06 missed the measured gap, mostly an edge of absorption, by 0.7 eV on average, and was usually too wide.", "Coordinates of k are in the reciprocal axes of the conventional cell.", "The remaining notes are on the crystal's structure and ground state.", "r²SCAN binds monovalent Cu in halides too weakly against divalent Cu and the metal, by 0.3 to 0.5 eV for each Cu atom in our tests against measurement. So it makes the real CuCl, CuBr and CuI unstable, and halides with less Cu too stable.", "Without a U, the gap in r²SCAN+rVV10 of a compound with moments on an open d shell can be several times too narrow.", "r²SCAN+rVV10 can choose the wrong magnetic order, or give one to a crystal that really has none."], "caution": "Some of these results are doubtful; see the notes after them.", "structure": {"cell": {"a": 17.907, "b": 8.324, "c": 12.635, "beta": 124.93}, "sites": [["N", "8f", 0.1821, 0.0189, 0.0451], ["H", "8f", 0.0296, 0.2362, 0.9803], ["H", "8f", 0.0306, 0.1344, 0.8581], ["H", "8f", 0.064, 0.3413, 0.8938], ["H", "8f", 0.1004, 0.491, 0.7049], ["H", "8f", 0.1318, 0.1938, 0.7201], ["H", "8f", 0.1332, 0.0629, 0.4839], ["H", "8f", 0.2154, 0.4091, 0.1087], ["H", "8f", 0.2278, 0.3292, 0.3684], ["Cu", "4e", 0, 0.2289, 0.25], ["C", "8f", 0.0658, 0.2244, 0.9341], ["C", "8f", 0.161, 0.1761, 0.0332], ["C", "8f", 0.1665, 0.4413, 0.7782], ["C", "8f", 0.1845, 0.2773, 0.7869], ["C", "8f", 0.2299, 0.2815, 0.118], ["C", "8f", 0.2354, 0.4579, 0.366], ["Cl", "8f", 0.0849, 0.325, 0.452], ["Cl", "8f", 0.1109, 0.1112, 0.2457]], "relaxed_in": "r²SCAN+rVV10", "starting_structure": "a measured one from the Crystallography Open Database"}, "values": {"refractive_index_at_long_wavelengths": 1.71, "electronic_permittivity": 2.92, "refractive_index_at_589_nm": 1.74, "refractive_index_at_589_nm_by_polarisation": {"at 14° from c": 1.62, "along b": 1.77, "at 49° from a": 1.84}, "birefringence_at_long_wavelengths": 0.203, "birefringence_at_589_nm": 0.216, "abbe_number": 22, "onset_of_direct_absorption_at_1_per_μm_eV": 3.0, "onset_above_band_gap_eV": 0.0, "onset_of_direct_absorption_at_10_per_μm_eV": 3.93, "direct_absorption_at_589_nm_per_μm": 0, "efficiency_of_an_ideal_solar_cell_0.5_μm_thick_by_direct_absorption_percent": 2.4}, "ground_state": {"method": "r²SCAN+rVV10", "program": "dft", "energy_above_hull_meV_per_atom": 139, "magnetic_order": "antiferromagnetic", "kind_of_order_is_decided_in_this_method": false}, "notes_on_the_results": {"notes": ["Every transition is moved up by 1.84 eV, which makes the least direct gap 3.00 eV, as in HSE06. That is also its band gap.", "The transition across r²SCAN+rVV10's least direct gap, at the zone-boundary point k = (1, 0, 0), is forbidden or nearly so: its Kane energy 2|p|²/m is under 0.01 eV. No transition at that point up to 3.0 eV higher has a mean Kane energy of 1 eV.", "Some polarisation reaches 1 per μm at 3.00 eV, and each has done so by 3.32 eV. But they don't all reach it at once until 5.01 eV.", "Up to 10 eV, the mean ε₂, smoothed by 0.1 eV, has 6 peaks, of which the lowest in energy and the most prominent are 0.53 at 3.9 eV, 2.2 at 5.7 eV, 2.8 at 6.4 eV and 3.6 at 7.4 eV.", "Sunlight (AM1.5G) offers 1.8 mA/cm² above the band gap of 3.00 eV, of which a film 500 nm thick on a mirror, with no reflection at its front, absorbs 1.0. With only the radiative loss of a perfect absorber with that gap, a film's efficiency would be 2.4%. That is as uncertain as the absorption near the edge.", "The shift exceeds the gap that it corrects, so the strength of the absorption near the edge is uncertain. Where that absorption is strong, the index is uncertain too, even at long wavelengths. In a magnet one shift for all transitions is crude, and those within an ion's own shell, which colour many such crystals, are missing. Local fields, which are strong in a molecule or a molecular ion, would lower the index most along its bonds, and can halve the birefringence.", "The remaining notes are on the crystal's structure and ground state.", "The magnetic order is undecided, since the lowest states are too close to rank with confidence. The spins lie 7.4 Å or more apart and hardly couple, so they would be paramagnetic at all but the lowest temperatures.", "The gap depends on the order: in r²SCAN+rVV10 and on the same k-points, another state, with a net moment of 1.0 μB per formula unit, has a gap that is 0.05 eV narrower."]}, "run_times": {"this_property": ["HSE06 single point with band energies (70 atoms, 12 k-points, bands at 4 k-points, spin-polarised): 2.3 min on 32 vCPUs (Intel Xeon).", "r²SCAN+rVV10 single point with independent-particle optics (70 atoms, 60 k-points, 300 bands, k·p interpolation between the k-points, spin-polarised): 11 min on 16 vCPUs (Intel Xeon).", "r²SCAN+rVV10 single point with independent-particle optics (70 atoms, 60 k-points, 1 k-point for the optics, 85 empty bands, spin-polarised): 2.3 min on 16 vCPUs (AMD EPYC).", "Together these used 4.8 vCPU-hours."]}}